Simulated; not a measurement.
{"formula": "InIrF6", "space_group": "C2/m", "property": "one free layer's structure and bands, and the energy to peel it off the crystal", "method": {"name": "r²SCAN+rVV10, with HSE06 for the gap that is marked so", "program": "dft", "known_error": "In our tests its exfoliation energies lay within the wide scatter of measurements for three crystals and 35% under the one measurement for a fourth, the gaps of 11 monolayers were on average a fifth narrower than tunnelling spectra give on a substrate (which itself narrows them), and the ionisation energies of three dichalcogenides were within 0.15 eV of the usual values on a substrate, so that with the narrow gaps their affinities came out 0.4 to 0.6 eV too large, while wide-gap BN's ionisation energy was 1.5 eV too small. Those tests were all without HSE06."}, "notes": ["Here k is in the reciprocal vectors of the layer's cell.", "The layer's other figures leave out spin–orbit coupling.", "The shortest contact between the crystal's layers is F–F.", "The layer was relaxed with about 14 Å of vacuum between its images, keeping its symmetry, and wasn't tested for distortions or unstable vibrations. Its cell is converged to about 0.3% by its stress, with any steps made between relaxations in fixed cells.", "The space group and the ground state are the bulk crystal's, as are the sizes of the errors in the later notes, though their warnings about the method hold for the layer too.", "The remaining notes are on the crystal's structure and ground state.", "In our tests on compounds of Rh, Ir, Pd, Pt or Au with oxygen or a halogen, the gap in r²SCAN+rVV10 was typically 30 to 50% narrower than HSE06's, which may itself be too wide.", "With spin–orbit coupling a gap in r²SCAN+rVV10 is usually too narrow, so it needn't be nearer the real one than the gap without."], "caution": "Some of these results are doubtful; see the notes after them.", "values": {"exfoliation_energy_meV_per_Å2": 21.5, "exfoliation_energy_meV_per_atom": 70, "layer_band_gap_eV": 2.2, "layer_gap_is_direct": false, "layer_least_direct_gap_eV": 2.31, "layer_valence_top_at": "Γ", "layer_conduction_bottom_at": "k = (0.5, −0.5)", "layer_band_gap_hse06_eV": 3.73, "layer_band_gap_with_spin_orbit_eV": 2.0, "layer_ionisation_energy_eV": 6.72, "layer_electron_affinity_eV": 4.52, "layer_magnetic_order": "none", "layer_thickness_between_outermost_nuclei_Å": 2.55, "layer_strain_when_freed_percent": {"least": -0.9, "greatest": 1.1}, "layer_spacing_in_the_crystal_Å": 4.01, "shortest_contact_between_layers_Å": 2.76}, "structure": {"free_layer": {"layer_group_in_its_standard_setting": "cmmm", "cell": {"a": 5.185, "b": 5.185, "gamma": 103.43}, "columns": ["element", "x", "y", "height_Å"], "atoms": [["In", 0.0, 0.0, 0.0], ["Ir", 0.5, 0.5, 0.0], ["F", 0.2581, 0.2581, -1.277], ["F", 0.7419, 0.7419, -1.277], ["F", 0.2542, 0.7458, 0.0], ["F", 0.7458, 0.2542, 0.0], ["F", 0.2581, 0.2581, 1.277], ["F", 0.7419, 0.7419, 1.277]], "relaxed_in": "r²SCAN+rVV10"}, "bulk_crystal": {"cell": {"a": 5.175, "b": 8.023, "c": 5.163, "beta": 102.35}, "sites": [["In", "2a", 0, 0, 0], ["Ir", "2d", 0, 0.5, 0.5], ["F", "4i", 0.2193, 0, 0.7115], ["F", "8j", 0.2213, 0.3426, 0.7598]], "relaxed_in": "r²SCAN+rVV10", "starting_structure": "a calculated one from the Alexandria database"}}, "ground_state": {"method": "r²SCAN+rVV10", "program": "dft", "energy_above_hull_meV_per_atom": 77, "magnetic_order": "none"}, "notes_on_the_results": {"notes": ["Where the edges lie is less sure than the gap, since other valleys may come close.", "In HSE06, by the DFT code, at the same positions and without spin–orbit coupling, the layer's gap is 3.73 eV, indirect by 0.10 eV. The crystal's gap in HSE06 is 3.56 eV.", "In the DFT code's r²SCAN+rVV10, the layer's gap is 2.00 eV with spin–orbit coupling and 2.20 eV without."]}, "run_times": {"this_property": ["r²SCAN+rVV10 single point, 12 runs (8 atoms): from 7 s (16 k-points, cell with vacuum) to 10 s (175 k-points) on 4 vCPUs (AMD EPYC), summing to 1.8 min.", "r²SCAN+rVV10 relaxation in a fixed cell, 6 runs (8 atoms, 25 k-points, cell with vacuum): from 6 s (5 steps) to 10 s (6 steps) on 16 vCPUs (AMD EPYC), summing to 42 s.", "r²SCAN+rVV10 single point with band energies, 4 runs (8 atoms, cell with vacuum): from 8 s (24 k-points, bands at 8 k-points) to 16 s (24 k-points, bands at 40 k-points) on 4 vCPUs (AMD EPYC), summing to 46 s.", "HSE06 single point with band energies, 2 runs (8 atoms): 11 s (100 k-points, bands at 3 k-points) and 13 s (30 k-points, bands at 1 k-point) on 16 vCPUs (AMD EPYC).", "r²SCAN+rVV10+SOC single point with band energies, 2 runs (8 atoms, 16 k-points, cell with vacuum): 8 s (bands at 12 k-points) and 8 s (with a search for the band edges over many further k-points) on 16 vCPUs (AMD EPYC).", "Together these used 32 vCPU-minutes."]}}